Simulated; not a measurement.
{"fragment": "RuO(PhEt)", "formula": "RuC8H10O", "abbreviations": {"PhEt": "ethylbenzene, C8H10"}, "face": "Ru(10-11)", "about": "Part of a network of reactions for the thermal atomic layer deposition of Ru on itself. The slab was cut from the crystal at rev-vdW-DF2's lattice (a = 2.711, c = 4.276 Å), and is 6.5 Å thick, with its lowest 50% of atoms held. In rev-vdW-DF2 its surface energy is 10% above that of the lowest face that was tried, (0001). In rev-vdW-DF2's tests of this slab with Cl, CO and an adatom, a finer k-mesh than the energies' moved an energy of adsorption by up to 0.02 eV (1.0%), a wider cell (where the site was the same) by 0.008 eV (0.4%), and more held layers by 0.09 eV (4.8%), where the percentages are of those energies' mean size.", "method": "Plane-wave PAW DFT. rev-vdW-DF2 made the structures and vibrations, from starts that learned potentials proposed, and r²SCAN+rVV10, optB88-vdW and RPBE are single points on those structures. optB88-vdW is close kin to rev-vdW-DF2, so their agreement shows little, and RPBE has no dispersion, so it binds large fragments too weakly. A star marks what is adsorbed. Each fragment is alone in its cell on a clean face, where a film that grows is crowded and rough. Energies are electronic, with no zero-point energy unless they say so. The slab is Ru96, with its lowest 48 atoms held, in a cell of 1.59 nm² by 25 Å, with a dipole correction. Its k-mesh is 2×2 shifted for structures and 2×2 shifted for energies, which are extrapolated from a Gaussian smearing of 0.2 eV. Each energy had a search for lower electronic states. rev-vdW-DF2's also tested for a magnet, and the other methods have spin only where it found one. Free molecules and solids were relaxed in rev-vdW-DF2 too, in cells and meshes of their own, and each method has one cutoff for them and the slab. Atoms count as bonded within 1.22 times the sum of their covalent radii plus 0.1 Å, and hollows of different stacking aren't told apart. Wavenumbers are with the slab held still, so by the reduced mass the stretch of a bond to one of its atoms is too low, by up to about half where that atom is much the lighter.", "search": "The learned potential PET-MAD relaxed 112 starts, which were made by docking it at random sites. It then tried 96 changes to the lowest. Another learned potential relaxed 144 more starts. DFT relaxed 4 of the proposed structures.", "known_errors": ["Against 9 binding energies of H, O and small molecules on Ru, Rh and Ir, derived from measurements, the mean absolute error was 0.33 eV (29% of the mean size) in rev-vdW-DF2, 0.49 (43%) in r²SCAN+rVV10, 0.33 (29%) in optB88-vdW and 0.29 (25%) in RPBE. In rev-vdW-DF2, all of them were too strong. RPBE's error is mostly that of NH₃ and two alkanes, which it binds too weakly or not at all. In rev-vdW-DF2, 7 differences between them of over 0.2 eV (0.61 on average) were 25% off, and 100% had the right sign. So rev-vdW-DF2 missed our pass mark (0.2 eV and 25%, with differences under 50% off and 85% right in sign). Trends between faces are barely tested. No measured case had a halogen, a precursor or a large ligand, or was on Mo or a compound.", "In all 26 whole reactions that were checked against tabulated enthalpies (of metal halides, carbonyls and RuO₄), all four methods put the way from the gaseous precursor to the film too far uphill, by a mean 1.6 to 1.9 eV a molecule (47% to 57% of the mean size). Their spread doesn't show this error, and how it's shared among the steps is unknown.", "A random 75 early fragments were searched again, about three times as hard and from another seed. In rev-vdW-DF2 that found a state over 0.1 eV lower (3% of a mean formation energy) in 6 of them, by at most 0.8 eV. The larger ones among them had had about 50 to 65 starts on PET-MAD, where later ones have 112."], "first_starts_that_became_something_else_on_PET-MAD": {"Ru(PhEt)* + O*": 3, "RuO(cyclo[C(CH2CH3)CHCCHCHCH])* + H*": 2, "RuO([CH3][CH2][C]12[CH][C][CH]1[CH][CH]2)* + H*": 1, "RuO([CH3][CH2][C][CH]1[CH][CH]2[CH][CH]12)*": 1, "others": 4}, "formation_energy_eV": {"reaction": "Ru(solid) + 8 CH4(g) + H2O(g) → RuO(PhEt)* + 12 H2(g)", "rev-vdW-DF2": 5.39, "r²SCAN+rVV10": 5.99, "optB88-vdW": 5.49, "RPBE": 8.92, "range": "3.53 eV, 55% of their mean size (0.60 eV without RPBE)", "signs": "agree"}, "in_rev-vdW-DF2": {"bonded": "Ru to 4 Ru; C to 1 Ru (×4); C to 2 Ru (×2); O to 2 Ru", "bonds_to_the_slab_Å": {"Ru1–Ru(s)": [2.53, 2.54, 2.57, 2.58], "C9–Ru(s)": [2.27], "C10–Ru(s)": [2.19], "C12–Ru(s)": [2.17], "C14–Ru(s)": [2.26, 2.51], "C16–Ru(s)": [2.26, 2.44], "C18–Ru(s)": [2.16], "O20–Ru(s)": [2.04, 2.07]}, "own_bonds_Å": {"C2–C6": 1.53, "C6–C9": 1.52, "Ru1–C10": 2.44, "C9–C10": 1.45, "C10–C12": 1.48, "C12–C14": 1.45, "C14–C16": 1.47, "C9–C18": 1.47, "C16–C18": 1.45, "Ru1–O20": 1.99}, "bader_charge_e": -1.15, "bader_charges_e": {"Ru1": 0.3, "C2": 0.03, "C6": 0.05, "C9": -0.08, "C10": -0.18, "C12": -0.1, "C14": -0.15, "C16": -0.16, "C18": -0.12, "O20": -0.88}, "work_function_eV": {"clean": 5.2, "with_it": 4.38}, "d_band_centre_of_the_bonded_atoms_when_clean_eV": -1.38, "largest_move_of_a_slab_atom_Å": 0.21, "wavenumbers_cm-1": "43 82 119 127 150 153 166 176 209 215 248 311 345 372 390 412 459 465 479 510 544 610 690 761 776 798 822 851 878 905 930 947 991 1013 1034 1067 1078 1118 1186 1236 1258 1285 1297 1325 1356 1365 1375 1400 1442 1447 2531 2732 2795 2800 2941 2944 3007 3021 3034 3044", "poses_and_their_eV_above_it_on_the_structures_mesh": [["Ru to 4 Ru; C to 1 Ru (×4); C to 2 Ru (×2); O to 2 Ru", 0.0], ["Ru to 4 Ru; C to 1 Ru (×4); O to 2 Ru", 0.08]], "structure_Å": "Ru1 0.00 0.00 1.56; C2 -3.41 -1.40 4.42; H3 -3.21 -2.33 4.97; H4 -2.85 -0.59 4.91; H5 -4.48 -1.17 4.50; C6 -2.98 -1.55 2.95; H7 -1.91 -1.82 2.88; H8 -3.53 -2.40 2.49; C9 -3.23 -0.28 2.16; C10 -2.24 0.78 2.15; H11 -1.39 0.65 2.89; C12 -2.65 2.18 1.92; H13 -2.01 2.96 2.36; C14 -4.05 2.51 1.70; H15 -4.39 3.50 2.10; C16 -5.05 1.44 1.67; H17 -6.07 1.70 2.06; C18 -4.63 0.07 1.90; H19 -5.38 -0.63 2.29; O20 1.85 -0.74 1.48; Ru(s) 1.75 0.38 -0.23; Ru(s) -0.13 -1.79 -0.27; Ru(s) -0.23 2.07 0.04; Ru(s) -2.12 -0.17 0.18; Ru(s) -2.87 2.40 -0.22; Ru(s) -4.96 4.14 0.01; Ru(s) -4.71 0.27 -0.24; Ru(s) -6.73 2.05 0.01; Ru(s) 2.49 -2.12 0.09"}, "notes_on_the_results": {"doubts": ["It has a ring that lies on the slab, and holds its Ru by only one carbon, so it's well on the way to splitting."]}, "run_times": ["a search for a fragment's poses with the learned potential PET-MAD (116 atoms): 1,185 s on 16 vCPUs (Intel Xeon).", "relaxations with a learned potential, and not DFT (116 atoms): 33 s on one shared H100.", "rev-vdW-DF2 relaxation of a slab, 5 runs (96 to 116 atoms): 107 to 1,870 s each on 16 vCPUs (AMD EPYC, Intel Xeon).", "rev-vdW-DF2 single point on a slab, with a search for lower electronic states, 4 runs (96 to 116 atoms): 45 to 1,100 s each on 16 vCPUs (AMD EPYC, Intel Xeon).", "r²SCAN+rVV10 single point on a slab, with a search for lower electronic states, 2 runs (96 to 116 atoms): 422 to 1,075 s each on 16 vCPUs (Intel Xeon).", "optB88-vdW single point on a slab, with a search for lower electronic states, 2 runs (96 to 116 atoms): 58 to 113 s each on 16 vCPUs (AMD EPYC, Intel Xeon).", "RPBE single point on a slab, with a search for lower electronic states, 2 runs (96 to 116 atoms): 39 to 69 s each on 16 vCPUs (AMD EPYC).", "rev-vdW-DF2 force constants of an adsorbate by finite differences in the DFT code, 4 runs (116 atoms): 1,017 to 2,692 s each on 16 vCPUs (AMD EPYC, Intel Xeon)."]}